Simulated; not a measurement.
{"formula": "Sr2InF7", "space_group": "P2_1/c", "property": "Seebeck coefficient against doping and temperature", "of": {"carriers": "electrons"}, "method": {"name": "Boltzmann equation at a constant relaxation time, on r²SCAN's bands with spin–orbit coupling", "program": "The DFT code and BoltzTraP2 26.3.1", "known_error": "In our only tests with gaps over 1 eV in r²SCAN, on three oxides and TiCoSb, whose gaps reach 2.2 eV, it fell short of all 14 measured coefficients, typically by a third. Our checks add no k-points between the lines that a note describes, so a value can occasionally be off by several times what they show, above all where many bands cross near an edge, as in a supercell."}, "notes": ["Each mass is that of one parabolic band with as many electrons and the same conductivity or Seebeck coefficient.", "The values without an axis are for grains of all orientations side by side. In so low a symmetry the axes are the conductivity's principal ones, which are found anew at each doping and temperature.", "While one sign of carrier conducts, the coefficient depends on how the relaxation time changes with energy, and not on its length. The second set of values has scattering in proportion to the density of states, which in doped crystals missed measurements by more, nearly always falling short, and sometimes had the wrong sign.", "The highest power factor is sought among the dopings of 10¹⁷ to 10²¹ per cm³ that give the coefficient the carriers' own sign, and leave the Fermi level within 0.5 eV of the gap.", "Doping only moves the Fermi level in the static crystal's bands, which is crude at 10²¹ per cm³. Phonon drag and polarons are left out, and whether the crystal can be so doped or so heated isn't calculated.", "The remaining notes are on the crystal's structure and ground state.", "The gap of a halide in r²SCAN is typically 25 to 35% too narrow, by our tests."], "values": {"net_doping_per_cm3": [1e+18, 1e+19, 1e+20, 1e+21], "seebeck_coefficient_microvolt_per_K": {"300 K": [-429, -237, -82, null], "600 K": [-520, -324, -145, null], "900 K": [-575, -378, -190, -51]}, "seebeck_coefficient_with_scattering_by_density_of_states_microvolt_per_K": {"300 K": [-383, -194, -54, null], "600 K": [-472, -276, -104, null], "900 K": [-523, -326, -143, -14]}, "seebeck_coefficient_by_axis_microvolt_per_K": {"best conducting": {"300 K": [-429, -237, -81, null], "600 K": [-522, -325, -146, null], "900 K": [-576, -379, -192, null]}, "second": {"300 K": [-430, -237, -82, null], "600 K": [-521, -324, -145, null], "900 K": [-575, -378, -190, -60]}, "third": {"300 K": [-429, -236, -81, null], "600 K": [-519, -323, -143, null], "900 K": [-573, -376, -188, -38]}}, "conductivity_over_relaxation_time_1e18_per_ohm_m_s": {"300 K": [0.045, 0.45, 4.4, null], "600 K": [0.044, 0.44, 4.2, null], "900 K": [0.042, 0.42, 4.1, 33]}, "conductivity_over_relaxation_time_by_axis_1e18_per_ohm_m_s": {"best conducting": {"300 K": [0.047, 0.47, 4.5, null], "600 K": [0.046, 0.45, 4.4, null], "900 K": [0.044, 0.44, 4.3, null]}, "second": {"300 K": [0.047, 0.47, 4.5, null], "600 K": [0.045, 0.45, 4.4, null], "900 K": [0.044, 0.44, 4.3, 35]}, "third": {"300 K": [0.042, 0.42, 4.0, null], "600 K": [0.041, 0.41, 3.9, null], "900 K": [0.039, 0.39, 3.8, 29]}}, "fermi_level_above_the_conduction_band_bottom_eV": {"300 K": [-0.06, 0.0, 0.12, null], "600 K": [-0.18, -0.06, 0.1, null], "900 K": [-0.32, -0.14, 0.07, 0.5]}, "conductivity_mass_in_electron_masses": {"300 K": [0.62, 0.62, 0.65, null], "600 K": [0.64, 0.64, 0.66, null], "900 K": [0.67, 0.67, 0.68, 0.85]}, "seebeck_mass_in_electron_masses": {"300 K": [0.61, 0.61, 0.61, null], "600 K": [0.62, 0.62, 0.63, null], "900 K": [0.63, 0.63, 0.63, 0.57]}, "highest_power_factor_over_relaxation_time_1e10_W_per_m_K2_s": {"300 K": 3.2, "600 K": 9.0, "900 K": 16}, "doping_at_that_power_factor_per_cm3": {"300 K": 4e+19, "600 K": 1e+20, "900 K": 2e+20}, "seebeck_coefficient_at_that_power_factor_microvolt_per_K": {"300 K": -133, "600 K": -128, "900 K": -136}, "gap_of_these_bands_eV": 6.04}, "structure": {"cell": {"a": 5.46, "b": 12.288, "c": 8.302, "beta": 90.65}, "sites": [["Sr", "4e", 0.2366, 0.0622, 0.3244], ["Sr", "4e", 0.2359, 0.7211, 0.4457], ["In", "4e", 0.2795, 0.1251, 0.7874], ["F", "4e", 0.0126, 0.2448, 0.3065], ["F", "4e", 0.0139, 0.1043, 0.5899], ["F", "4e", 0.2003, 0.5419, 0.2879], ["F", "4e", 0.2079, 0.1414, 0.0348], ["F", "4e", 0.368, 0.5729, 0.6256], ["F", "4e", 0.4941, 0.1042, 0.5745], ["F", "4e", 0.4947, 0.229, 0.2981]], "relaxed_in": "r²SCAN", "starting_structure": "a measured one from the Crystallography Open Database"}, "ground_state": {"method": "r²SCAN", "program": "dft", "energy_above_hull_meV_per_atom": 0, "magnetic_order": "none"}, "notes_on_the_results": {"notes": ["The bands have a gap of 6.04 eV, against a gap of 6.03 eV without spin–orbit coupling.", "The sums count the calculated bands' states within 1.2 eV of the band edges, with BoltzTraP2's limit on the Fermi function's argument (fd._FD_XMAX) set to 60. For the second set, our script finds the mean squared velocity at each energy in bins of 0.005 meV, on up to eight randomly shifted k-meshes.", "BoltzTraP2 interpolated the bands from 294 k-points that symmetry leaves distinct, and misses further points near the edges by about 1 meV. The crystal's lattice planes lie up to 12.3 Å apart, so each k-point near a band edge was put on a line of 12 across the zone, at right angles to those planes. As a check, the sums were repeated with lines of half as many, and with a Fourier series that is smoother from one line to the next, each time with other random shifts. That changes the given tables of Seebeck coefficients and conductivities by 3% or less, with a coefficient's size taken as at least 86 μV/K and at most 500. Any that it changes by over 5%, or doesn't give, is null, as is an axis's coefficient wherever its conductivity is. So is any mass or power factor that rests on one, or itself changes by over 10%, or whose best doping isn't settled.", "A Seebeck coefficient is also null where the Fermi level would lie over 0.5 eV beyond the gap, which wasn't calculated."]}, "run_times": {"this_property": ["r²SCAN+SOC single point with band energies, 3 runs (40 atoms, 24 k-points): from 38 s (bands at 27 k-points) to 2.7 min (bands at 73 k-points) on 16 vCPUs, summing to 5.1 min.", "r²SCAN+SOC single point with band energies, 2 runs (40 atoms, 24 k-points, bands at 101 k-points): 4.4 to 6.3 min each on 16 vCPUs (Intel Xeon).", "BoltzTraP2, band interpolation and Boltzmann transport, 3 runs (40 atoms, 50 bands): from 38 s to 50 s (both of those: 294 irreducible k-points) on 4 vCPUs (Intel Xeon), summing to 2.1 min.", "Together these used 4.4 vCPU-hours."]}}